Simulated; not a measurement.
{"formula": "USbSe4", "space_group": "C2/m", "property": "Bader charges", "method": {"name": "r²SCAN+rVV10, with Bader's analysis of the density", "program": "our DFT code", "known_error": "In our tests on over 100 crystals, our DFT code's and VASP's mean charges of an element differed by 0.01 e in the median, and by about 0.3 e at most, in perchlorates, where our DFT code's match a calculation with all the electrons."}, "notes": ["Sites are numbered by element in the order of the structure's list, and are given only where an element's atoms differ by 0.05 e or more.", "A Bader charge is not an oxidation state: in a salt it's usually smaller, and in an alloy it also counts how the atoms share the space.", "Our own script averages the atoms' charges, and gives any maximum of the density on a bond between two like atoms of a non-metal or metalloid to those atoms.", "The values leave out spin–orbit coupling.", "The remaining notes are on the crystal's structure and ground state.", "A partly filled 5f shell has several states in r²SCAN, and a calculation can end in one that is up to 0.1 eV per atom above the lowest, with another gap and another ranking of the magnetic orders.", "The ground state's moments on uranium are the spins alone, without the orbital moments that spin–orbit coupling brings. The real moments on uranium, and their order, may be quite different, or they may vanish.", "r²SCAN puts the filled 5f levels of uranium too high and the empty ones too low, so the real gap may be much wider than r²SCAN's.", "With spin–orbit coupling a gap in r²SCAN+rVV10 is usually too narrow, so it needn't be nearer the real one than the gap without.", "r²SCAN+rVV10 can choose the wrong magnetic order, or give one to a crystal that really has none."], "values": {"mean_charges_e": {"U": 1.97, "Sb": 1.07, "Se": -0.76}, "charges_of_unlike_sites_e": {"Se1": -0.72, "Se2": -0.8}, "mean_basin_volumes_Å3": {"U": 19.9, "Sb": 22.2, "Se": 33.5}}, "structure": {"cell": {"a": 14.051, "b": 4.1, "c": 7.077, "beta": 120.18}, "sites": [["U", "2a", 0, 0, 0], ["Sb", "2d", 0, 0.5, 0.5], ["Se", "4i", 0.1257, 0, 0.8076], ["Se", "4i", 0.3748, 0, 0.7163]], "relaxed_in": "r²SCAN+rVV10", "starting_structure": "a calculated one from the Alexandria database"}, "ground_state": {"method": "r²SCAN+rVV10", "program": "our DFT code", "energy_above_hull_meV_per_atom": 52, "magnetic_order": "antiferromagnetic"}, "run_times": {"this_property": ["Our DFT code, r²SCAN+rVV10 single point with Bader charges (12 atoms, 144 k-points, spin-polarised): 1.8 min on 16 vCPUs (Intel Xeon)."]}}